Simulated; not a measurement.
{"formula": "RbTaOCl4", "space_group": "C2", "property": "refractive index and optical absorption", "method": {"name": "r²SCAN+rVV10 by independent particles, moved to HSE06's gap, without excitons, local fields, phonons or spin–orbit coupling", "program": "dft", "known_error": "In our tests on 54 crystals with direct gaps over 1.2 eV, it missed the refractive index measured below the gap by 3% on average, while Abbe numbers were about a quarter too high, and absorption near the edge was often only half the measured."}, "notes": ["The onsets share the error of HSE06's gap. In our tests on 35 oxides of early transition metals to which it gave over 4 eV, HSE06's gap was always wider than the measured one, mostly an edge of absorption, by 1.0 eV on average.", "Coordinates of k are in the reciprocal axes of the conventional cell.", "The remaining notes are on the crystal's structure and ground state.", "The gap of a halide in r²SCAN+rVV10 is typically 25 to 35% too narrow, by our tests."], "caution": "The crystal's structure or ground state is in some doubt; see the notes after the results.", "values": {"refractive_index_at_long_wavelengths": 1.9, "electronic_permittivity": 3.63, "refractive_index_at_589_nm": 1.96, "refractive_index_at_589_nm_by_polarisation": {"along b": 1.92, "at 46° from c": 1.97, "at 27° from a": 1.99}, "birefringence_at_long_wavelengths": 0.054, "birefringence_at_589_nm": 0.065, "abbe_number": 22, "onset_of_direct_absorption_at_1_per_μm_eV": 4.38, "onset_above_band_gap_eV": 0.15, "onset_of_direct_absorption_at_10_per_μm_eV": 4.51, "direct_absorption_at_589_nm_per_μm": 0, "efficiency_of_an_ideal_solar_cell_0.5_μm_thick_by_direct_absorption_percent": 0.0}, "structure": {"cell": {"a": 12.192, "b": 3.919, "c": 7.52, "beta": 109.09}, "sites": [["Rb", "2a", 0, 0, 0], ["Ta", "2b", 0, 0.4596, 0.5], ["O", "2b", 0, 0.9954, 0.5], ["Cl", "4c", 0.1414, 0.5042, 0.3459], ["Cl", "4c", 0.1495, 0.5031, 0.7997]], "relaxed_in": "r²SCAN+rVV10", "starting_structure": "a calculated one from the Open Quantum Materials Database"}, "ground_state": {"method": "r²SCAN+rVV10", "program": "dft", "energy_above_hull_meV_per_atom": 13, "magnetic_order": "none"}, "notes_on_the_results": {"notes": ["Every transition is moved up by 0.88 eV, which makes the least direct gap 4.35 eV, as in HSE06. The band gap in HSE06 is 4.23 eV, and without phonons nothing is absorbed between the two.", "The transition across r²SCAN+rVV10's least direct gap, at the zone-boundary point k = (1, 0, 0), is forbidden or nearly so: its Kane energy 2|p|²/m is under 0.01 eV. The first transition at that point whose mean Kane energy is 1 eV or more lies 0.66 eV higher.", "Some polarisation reaches 1 per μm at 4.36 eV, and at 4.55 eV all of them do, a spread of 0.19 eV. The first polarisation lies at 10° from a and the last along b, 90° apart.", "Up to 11 eV, the mean ε₂, smoothed by 0.1 eV, has peaks of 6.6 at 5.3 eV and 3.5 at 9.2 eV.", "The remaining notes are on the crystal's structure and ground state.", "The crystal's strongest bonds, judged by their lengths, formed layers before its relaxation, and now form a three-dimensional network."]}, "run_times": {"this_property": ["HSE06 single point with band energies (7 atoms, 36 k-points, bands at 8 k-points): 13 s on 16 vCPUs (AMD EPYC).", "r²SCAN+rVV10 single point with independent-particle optics (7 atoms, 108 k-points, 65 bands, k·p interpolation between the k-points): 42 s on 4 vCPUs (AMD EPYC).", "r²SCAN+rVV10 single point with independent-particle optics (7 atoms, 108 k-points, 1 k-point for the optics, 20 empty bands): 29 s on 4 vCPUs (AMD EPYC).", "Together these used 8.2 vCPU-minutes."]}}